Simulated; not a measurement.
{"formula": "Sr2MoO4", "space_group": "Pbca", "property": "electric field gradients and quadrupole couplings", "method": {"name": "r²SCAN+U (U = 2.7 eV on Mo)", "program": "dft", "known_error": "In our tests on 74 crystals, none a known magnet or with a U, 83 quadrupole couplings lay typically 10% from the measured ones, but small ones can be far off, and in four salts with nearly degenerate d orbitals Fe's Mössbauer splittings were mostly 1.6 to 3 times too large."}, "notes": ["The gradients are for atoms at rest. Vzz is the tensor's principal value of largest size. A coupling is the size of eQVzz/h, for the isotope's tabulated quadrupole moment Q (Stone, IAEA, INDC(NDS)-0833, 2021). A site's number counts its element's sites in the structure's order.", "The gradients are those of the magnetic state, whose order, uneven filling of the orbitals or slight distortion can give a site a gradient or an asymmetry that the structure's symmetry forbids. Where it makes a site's atoms differ, the largest is given. An NQR line leaves out the hyperfine field of that order, which would split it.", "The remaining notes are on the crystal's structure and ground state.", "The crystal's structure is within 0.1 Å of space group Cmce.", "The gap in r²SCAN+U may be too narrow, but a U on Mo or W can also open a gap in a crystal that is really a metal.", "r²SCAN+U can choose the wrong magnetic order, or give one to a crystal that really has none."], "caution": "The crystal's structure or ground state is in some doubt; see the notes after the results.", "structure": {"cell": {"a": 5.646, "b": 12.471, "c": 5.756}, "sites": [["Sr", "8c", -0.0004, 0.1442, 0.4887], ["Mo", "4a", 0, 0, 0], ["O", "8c", -0.0011, 0.6621, 0.4638], ["O", "8c", 0.2452, 0.5112, 0.7448]], "relaxed_in": "r²SCAN+U (U = 2.7 eV on Mo)", "starting_structure": "a calculated one from the Alexandria database"}, "values": {"sites": {"Sr": {"Vzz_1e21_V_per_m2": -5.33, "asymmetry": 0.14, "isotope": "87Sr", "quadrupole_coupling_size_MHz": 39.3, "highest_NQR_line_MHz": 6.54}, "Mo": {"Vzz_1e21_V_per_m2": -9.01, "asymmetry": 0.19, "isotope": "95Mo", "quadrupole_coupling_size_MHz": 4.79, "highest_NQR_line_MHz": 1.43}, "O1": {"Vzz_1e21_V_per_m2": -1.74, "asymmetry": 0.16, "Vzz_axis": "at 86° to its shortest bond (to Mo)", "isotope": "17O", "quadrupole_coupling_size_MHz": 1.08, "highest_NQR_line_MHz": 0.321}, "O2": {"Vzz_1e21_V_per_m2": 4.25, "asymmetry": 0.59, "Vzz_axis": "towards a neighbouring Mo", "isotope": "17O", "quadrupole_coupling_size_MHz": 2.63, "highest_NQR_line_MHz": 0.746}}}, "ground_state": {"method": "r²SCAN+U", "program": "dft", "energy_above_hull_meV_per_atom": 0, "magnetic_order": "antiferromagnetic"}, "notes_on_the_results": {"notes": ["By Löwdin's projections, O1's p orbital along the axis of Vzz holds 1.70 electrons, and the two across it 1.65 each on average; O2's p orbital along the axis of Vzz holds 1.59 electrons, and the two across it 1.71 each on average. These counts move charge from anions to cations, so they compare only between sites with like neighbours, and to about 0.03 electron. In our tests an imbalance of under 0.2 electron followed the gradient poorly.", "The remaining notes are on the crystal's structure and ground state.", "Against the structure on which the magnetic orders were first compared, the lowest one's relaxation strains the crystal by up to 1.9% and shifts atoms by up to 0.06 Å.", "The electrons with a U may settle in several states, and this is the lowest that a search found in this cell."]}, "run_times": {"this_property": ["r²SCAN+U single point with electric field gradients (28 atoms, 100 k-points, spin-polarised): 73 s on 16 vCPUs (AMD EPYC).", "r²SCAN+U single point (28 atoms, 100 k-points, spin-polarised): 72 s on 16 vCPUs (AMD EPYC).", "Together these used 39 vCPU-minutes."]}}